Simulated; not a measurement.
{"what": "Modifying a surface, as before an etch: added Br, on bare Ru(0001)", "coverage": "3 Br atoms in the cell, which is 4.0 per nm², or 1/4 for each (1×1) cell of the unreconstructed face", "series": "The coverage changes, through 1, 3, 4, 6, 9 and 12 in the cell.", "method": "Plane-wave PAW DFT in our DFT code, with a smooth cutoff centred on 570 eV, a shifted 4×4 mesh, a dipole correction, and Gaussian smearing of 0.2 eV, extrapolated to zero. Slabs and gases were relaxed in r²SCAN+rVV10. RPBE and rev-vdW-DF2 are single points on the r²SCAN+rVV10 structures and lattice, and of those only rev-vdW-DF2 has dispersion. The cell keeps the untreated lattice, so a modified layer can be strained. Energies have no zero-point, thermal or spin–orbit terms, and none is a barrier. Each slab's energy had a search for lower electronic states, spin-polarised ones included. Each gas is the lowest of a few shapes, in each functional's own lowest spin, which needn't be the measured ground state.", "starting_surface": "Ru₆₀, over 75.6 Å². The slab was cut from the bulk crystal, with 5 atomic layers. The lowest 2 are held at the bulk's places.", "search": "Basin hopping with short anneals, on the learned potentials PET-MAD-XS and PET-MAD-S (1.6), which have no spin, tried 9,669 structures, with the added atoms on the surface, in its bonds and beneath it. The lowest structures with other added elements were also tried here, first on a learned potential. The structure shown was missed by this coverage's own search, and made from the lowest with another element in the added one's place. The surface's own atoms could move, but none was added or lost. A structure didn't count if a molecule had come off, if two like added atoms had bonded, if one lay among the held atoms, or if it stood over 6 Å above the starting top. DFT calculated 8 of them and relaxed 7, with PET-MAD-S choosing the optimiser's steps. DFT ranked them without spin, apart from the few that had a search for lower states. The lowest in this cell needn't be the real surface's form, nor one that it can reach.", "known_errors": "This kind's check against measurements passed for structures, and missed for energies and levels. In r²SCAN+rVV10, 25 bond lengths of adatoms on metals, Si and Ge were off by a mean 1.3% (0.03 Å), and the commonest site was right in all 30 layers, though for I on Ni(100) the lowest structure was a rebuilt one, and not the measured overlayer. It overbound H, O, Cl and I on metals by a mean 12% of the bond to the free atom (0.41 eV in 14 cases, against a mark of 8%), and by 28% in the four with a halogen. On those 14, rev-vdW-DF2 erred by 12% and RPBE by 5%. They take the lowest calculated coverage, which can be below the measured one. In r²SCAN+rVV10, eight changes of a work function, ionisation energy or electron affinity were off by a mean 38% (0.51 eV, against a mark of 25%), and 11 of 12 measured signs were right. The largest error was 87% (2.6 eV), for O on diamond, where the search found a rebuilt layer that the real surface needn't have. Against nine measured enthalpies of reactions among main-group gases, the bare electronic energies were off by a mean 2% (0.16 eV) in r²SCAN+rVV10, 8% in RPBE, 5% in rev-vdW-DF2 and 2% in HSE06. Against four of tungsten's fluorides, which also lack spin–orbit coupling, r²SCAN+rVV10 overbound by a mean 7% (0.9 eV). Removal energies haven't been checked against measurements, and aren't etch rates. They can jump by several eV between coverages, with how well the hole heals. Of about 1,600 whose remaining atoms another calculation also reached, a fifth were over 10% lower with the rest in its lowest known form. RPBE's removal energies can be far below the others'. In one test each on Si, TiN and HfO₂, relaxing the slabs in RPBE at its own volume raised them by 1, 5 and 19% (up to 0.65 eV), which closed under a fifth of that difference. A second search, twice as hard and from another seed, ended over 0.05 eV a cell above or below the first in 3 of 78 plain overlayers, and in 33 of 76 rebuilt layers. Those 33 differed by a median 3% of the mean reaction energy (0.04 eV), and four by over 10%. On the same structures and one k-point, VASP differed from our DFT code by a mean 0.7% in both 173 reaction energies (0.01 eV) and 100 removal energies (0.03 eV). We relaxed two coverages of N on this face again in r²SCAN+rVV10, on a slab with two more free layers. That raised their mean energies from N₂ by 7 and 18% (0.10 and 0.03 eV), and moved their changes of the work function by under 10%.", "lowest_structure_in_r²SCAN+rVV10": "The added atoms lie on the surface, and break none of its back bonds.", "reaction_energies_eV (negative is downhill)": [{"reaction": "1/2 Br₂(g) → Br(surface)", "mean_from_the_starting_surface": {"r²SCAN+rVV10": -2.79, "RPBE": -1.94, "rev-vdW-DF2": -2.5}, "methods_on_its_sign": "they agree", "mean_from_1_to_3_in_the_cell": {"r²SCAN+rVV10": -2.8, "RPBE": -1.94, "rev-vdW-DF2": -2.52}}, {"reaction": "Br(g) → Br(surface)", "mean_from_the_starting_surface": {"r²SCAN+rVV10": -3.95, "RPBE": -3.06, "rev-vdW-DF2": -3.74}, "methods_on_its_sign": "they agree"}, {"reaction": "HBr(g) → Br(surface) + 1/2 H₂(g)", "mean_from_the_starting_surface": {"r²SCAN+rVV10": -2.26, "RPBE": -1.46, "rev-vdW-DF2": -2.06}, "methods_on_its_sign": "they agree"}], "taking_off_an_atom": {"about": "The energy to take one atom of the surface into the gas, alone or with ligands from within 5 Å. PET-MAD-S ranked up to 12 unlike atoms that have enough within that reach, mostly with only their own and the nearest others, and DFT relaxed what the easiest of those left behind. That had no further search, so each value is an upper bound on its reaction's energy in this cell. A lone atom was taken from a modified site. Bonds and moves are net changes, since a like atom can drop into the hole. Only these products were tried.", "from_this_surface": [{"leaves_as": "Ru(g)", "its_unpaired_electrons_in_r²SCAN+rVV10": 4, "energy_eV": {"r²SCAN+rVV10": 8.21, "RPBE": 7.17, "rev-vdW-DF2": 8.59}, "methods_on_the_sign": "they agree", "bonds_cut": {"Ru–Ru": 9, "Ru–Br": 1}, "atoms_tried": 1, "largest_move_of_the_rest_Å": 0.11}, {"leaves_as": "RuBr₃(g)", "its_unpaired_electrons_in_r²SCAN+rVV10": 3, "energy_eV": {"r²SCAN+rVV10": 10.24, "RPBE": 7.46, "rev-vdW-DF2": 9.9}, "methods_on_the_sign": "they agree", "bonds_cut": {"Ru–Ru": 9, "Ru–Br": 8}, "its_ligands": "It had 1 of its 3 ligands, and took 2 from other atoms.", "atoms_tried": 2, "largest_move_of_the_rest_Å": 0.06}], "from_the_starting_surface": [{"leaves_as": "Ru(g)", "its_unpaired_electrons_in_r²SCAN+rVV10": 4, "energy_eV": {"r²SCAN+rVV10": 8.33, "RPBE": 7.4, "rev-vdW-DF2": 8.71}, "methods_on_the_sign": "they agree", "bonds_cut": {"Ru–Ru": 9}, "atoms_tried": 1, "largest_move_of_the_rest_Å": 0.05}]}, "the_modified_layer": {"about": "All in r²SCAN+rVV10, as means over each group. For the surface's own atoms, two numbers are the values before and after the modification. Bonds are judged by distance. A back bond joins two of the starting surface's atoms, other than H and terminal groups, and counts as broken once it's 25% longer or another atom has gone into it. ICOHP (more negative for a stronger covalent bond, and not a bond energy) and the bond order ICOBI come from our DFT code's own, still provisional projection, and compare only between bonds of the same elements. Bader's charges are left out where their basins are in doubt. Löwdin's depend on the projection, and show only trends.", "added_atoms": [{"atoms": "3 Br, bonded to 3 Ru, in an fcc hollow", "height_over_those_Å": 2.09, "Bader_charge_e": -0.38, "Löwdin_charge_e": -0.17, "Br–Ru": {"length_Å": 2.605, "ICOHP_eV": -1.73, "ICOBI": 0.28}}], "lowest_and_highest_added_atom_over_the_starting_top_Å": [2.09, 2.09], "mean_distance_to_the_nearest_like_added_atom_Å": {"Br": 4.67}, "the_surface's_atoms": [{"atoms": "9 Ru, bonded to 1 Br of the added atoms", "rise_Å": 0.0, "Bader_charge_e": [-0.06, 0.07], "change_of_Löwdin_charge_e": 0.06, "back_bonds_an_atom": {"before": 9.0, "kept": 9.0}, "kept_back_bonds": {"to": "Ru", "length_Å": [2.656, 2.66], "ICOHP_eV": [-1.57, -1.51], "ICOBI": [0.358, 0.337]}}], "broken_back_bonds_in_the_cell": 0}, "levels_eV": {"work_function_before_and_after": {"r²SCAN+rVV10": [5.08, 4.7], "RPBE": [4.8, 4.43], "rev-vdW-DF2": [5.23, 4.75]}, "its_change": {"r²SCAN+rVV10": -0.38, "RPBE": -0.37, "rev-vdW-DF2": -0.48}}, "other_structures": {"others_that_r²SCAN+rVV10_relaxed_to_within_0.01_to_0.2_eV_a_cell": 5, "some_with_other_sites_or_bonds (which needn't be the next lowest)": [{"r²SCAN+rVV10_energy_above_this_one_eV_a_cell": 0.04, "added_atoms": "2 Br bonded to 3 Ru, in an fcc hollow; 1 Br bonded to 3 Ru, in an hcp hollow. Broken bonds of the surface's own: 0."}, {"r²SCAN+rVV10_energy_above_this_one_eV_a_cell": 0.1, "added_atoms": "2 Br bonded to 3 Ru, in an hcp hollow; 1 Br bonded to 3 Ru, in an fcc hollow. Broken bonds of the surface's own: 0."}]}, "structure": {"about": "Relaxed in r²SCAN+rVV10, in Cartesian Å, and without its 36 deepest atoms.", "cell": [[9.343, 0.0, 0.0], [-4.671, 8.091, 0.0], [0.0, 0.0, 28.0]], "added": ["Br 4.67 5.39 12.54", "Br 0.00 5.40 12.53", "Br 7.01 1.35 12.53"], "others": ["Ru 0.79 4.03 10.45", "Ru 5.43 1.35 10.45", "Ru -3.88 6.76 10.45", "Ru -1.54 5.41 10.44", "Ru 3.13 5.38 10.44", "Ru 7.79 0.02 10.44", "Ru 5.43 4.05 10.44", "Ru 0.76 6.74 10.44", "Ru 7.79 2.68 10.44", "Ru 3.10 0.03 10.44", "Ru 0.81 1.35 10.44", "Ru 3.10 2.67 10.44", "Ru 1.56 2.69 8.40", "Ru 3.88 1.35 8.40", "Ru 1.56 0.01 8.40", "Ru 1.56 5.39 8.40", "Ru 6.23 2.70 8.40", "Ru 3.90 6.74 8.40", "Ru -3.11 5.40 8.40", "Ru -0.78 4.04 8.40", "Ru 6.23 0.00 8.40", "Ru -0.78 6.75 8.40", "Ru 3.89 4.04 8.40", "Ru -0.77 1.35 8.40"]}, "run_times": ["r²SCAN+rVV10 relaxation of the starting surface in our DFT code, with other functionals' single points (60 atoms): 1,466 s on 16 vCPUs (AMD EPYC).", "r²SCAN+rVV10 relaxations of a gas in our DFT code, with other functionals' single points, 6 runs (1 to 4 atoms): 29 to 2,748 s each on 8 vCPUs (AMD EPYC).", "relaxations with the treatment undone, on the learned potential PET-MAD-S (1.6): 29 s on 32 vCPUs (AMD EPYC 9755).", "r²SCAN+rVV10 relaxations of the surfaces that products leave behind, in our DFT code, with other functionals' single points, 2 runs (59 to 62 atoms): 719 to 1,537 s each on 32 vCPUs (AMD EPYC).", "basin hopping on the learned potentials PET-MAD-XS and PET-MAD-S (1.6), 2 runs (63 atoms): 657 to 979 s each on 16 vCPUs (AMD EPYC, Intel Xeon).", "r²SCAN+rVV10 relaxations of a coverage's candidates in our DFT code, with other functionals' single points, 2 runs (63 atoms): 984 to 3,168 s each on 32 vCPUs (AMD EPYC).", "relaxations with a learned potential, and not DFT (63 atoms): 1 s on one shared H100."]}